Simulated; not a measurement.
{"material": "amorphous Sb₁₂Se₈₈", "family": "infrared chalcogenide glasses", "design": {"base": "Se", "second": "Sb", "second_percent": 12, "third": null, "third_percent": 0, "fourth": null, "fourth_percent": 0}, "nominal_atomic_percent": {"Sb": 12.0, "Se": 88.0}, "method": "A learned potential (a NEP) made 4 melts of about 100 atoms at 1400 K. The DFT code then cooled them on r²SCAN+rVV10's own forces, from 1200 to 300 K at 14 K/ps under 0.3 GPa, at Γ, with large-core PAW datasets, a cutoff of 300 eV, a smearing of 0.15 eV, steps of 10 fs and a loose convergence of the electrons. It then relaxed the atoms and the volume at 0 K, with its usual datasets. The load was chosen to bring six trial glasses near their measured densities when a learned potential cooled them. So fast a quench leaves more disorder than a real glass has, and the composition may really crystallise or unmix. The DFT code calculated the cells in r²SCAN+rVV10 at Γ, without spin. A cell counts as relaxed if no force is over 0.15 eV/Å. A learned potential proposes how the ions follow a strain or a field, and directions in which it slides are pinned. That can leave one cell's modulus a fifth too high. The moduli are Voigt's averages, an upper bound. Neighbours are counted within 0.4 Å of the sum of their covalent radii but not across four-membered rings, and their means are over the atoms. The mean bond length averages each kind of bond's median. The formation energy is from the elements' crystals, in the same build and at the same cutoff but on their own k-meshes, with no correction. The electrons' responses are plain r²SCAN's. ε∞ and the Born charges are by perturbation theory, on a shifted 2×2×2 mesh. The spectrum is the DFT code's, of independent electrons on a 2×2×2 mesh, with the empty bands raised by HSE06's shift. Tauc's line is fitted where α is 100,000 to 400,000 per cm. The index is at 1550 nm, from that spectrum alone. The index leaves out the defects' absorption, below the Tauc gap or under 0.25 eV in r²SCAN. From that cut up to the foot of the range of Tauc's fit, or to 0.2 eV above the cut if that is higher, ε₂ is capped by a curve of Tauc's form, (1 − cut/E)², which is scaled to meet the spectrum there, so that ε₂ falls to zero with no step. That shape is a choice. The index's standard error holds the cut and the cap still. A nearly gapless cell's index can be a fifth from the others'. In plain r²SCAN the mean gap of the cells is 1.25 eV at Γ, but 1.17 eV on the spectrum's mesh, so a gap at Γ can overstate a cell's band gap.", "check_against_measurements": "None of these values has been checked against measurements.", "density_g_per_cm3": {"mean": 4.448, "standard_error": 0.013, "cells": 4}, "youngs_modulus_gpa": null, "refractive_index": {"mean": 2.718, "standard_error": 0.017, "cells": 4}, "static_dielectric_constant": {"mean": 10.037, "standard_error": 0.421, "cells": 4}, "tauc_gap_ev": {"mean": 1.566, "standard_error": 0.056, "cells": 4}, "mean_coordination": {"mean": 2.125, "standard_error": 0.005, "cells": 4}, "mean_bond_length_angstrom": {"mean": 2.444, "standard_error": 0.003, "cells": 4}, "formation_energy_ev_per_atom": {"mean": 0.006, "standard_error": 0.003, "cells": 4}, "reuss_lower_bound_on_youngs_modulus_gpa": null, "neighbours": {"Sb": {"Se": {"number": 3.021, "median_distance_angstrom": 2.613}}, "Se": {"Sb": {"number": 0.412, "median_distance_angstrom": 2.613}, "Se": {"number": 1.591, "median_distance_angstrom": 2.357}}}, "spectrum": {"note": "Near and below the gap it includes the defect states that so fast a quench leaves. There one cell's transition can dominate, and so coarse a mesh can exaggerate it.", "photon_energy_ev": [0.6, 1.1, 1.6, 2.1, 2.6, 3.1, 3.6, 4.1, 4.6], "epsilon_2": [0.0, 0.0, 0.024, 1.906, 5.454, 7.81, 9.124, 9.31, 8.646]}, "each_cells_hse06_gap_between_levels_at_gamma_ev": [1.783, 1.798, 1.709, 1.768], "hse06_shift_of_the_spectrum_ev": 0.545, "each_cells_refractive_index": [2.713, 2.68, 2.762, 2.718], "notes_on_the_results": {"why_null": "Values of youngs_modulus_gpa and reuss_lower_bound_on_youngs_modulus_gpa that aren't known to be sound are left out.", "remarks": ["HSE06's highest filled and lowest empty levels at Γ may be a defect's.", "HSE06's shift is how much further apart it puts the six levels on each side of the gap, on average, than r²SCAN does.", "Tauc's line is fitted to the cells' mean r²SCAN spectrum of independent electrons, raised by HSE06's shift, where α is 100,000 to 400,000 cm⁻¹.", "The cells that have a spectrum have a mean density of 4.448 g/cm³.", "The index depends on the place and the shape of its cut. With a linear ramp from 0.2 eV below the cut to 0.2 eV above it, in place of the cap, it would be 2.718."]}, "run_times": ["melt and quench on a learned NEP in LAMMPS, and an anneal on PET-MAD-S 1.6, of which only 4 hot melts are used here, 6 runs (100 atoms): 1,004 to 1,063 s each on 4 vCPUs (AMD EPYC).", "r²SCAN+rVV10 dynamics in the DFT code, for one of a quench's four stages, 16 runs (100 atoms): 173 to 246 s each on one H100.", "r²SCAN+rVV10 relaxation, 4 runs (100 atoms): 275 to 659 s each on 8 vCPUs (Intel Xeon).", "r²SCAN optical spectrum and HSE06 levels in the DFT code, 4 runs (100 atoms): 208 to 328 s each on 16 vCPUs (AMD EPYC, Intel Xeon).", "r²SCAN+rVV10 elastic constants in the DFT code, with the ions' moves proposed by the learned potential PET-MAD-S 1.6, 4 runs (100 atoms): 147 to 563 s each on 16 vCPUs (AMD EPYC, Intel Xeon).", "r²SCAN response to a field in the DFT code, 4 runs (100 atoms): 20 to 34 s each on one H100.", "r²SCAN+rVV10 force constants in the DFT code, along moves proposed by the learned potential PET-MAD-S 1.6, 4 runs (100 atoms): 104 to 272 s each on 16 vCPUs (AMD EPYC, Intel Xeon)."]}